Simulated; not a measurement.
{"formula": "Sc6WBi2", "space_group": "P-62m", "property": "optical response and colour of a metal", "method": {"name": "r²SCAN", "program": "dft", "known_error": "In our tests on 21 metals, its reflectance near 633 nm missed the measured one by 4 percentage points in the median, but by 19 to 28 in copper, TiN and AuAl₂, and in an earlier test by 38 in VN."}, "notes": ["The spectrum is that of independent particles, without local fields or spin–orbit coupling. The free electrons' damping isn't calculated, but taken as 0.1 eV. The transitions between bands are smeared by 0.1 eV, and their lifetimes, which would smooth peaks and dips, are left out.", "A reflectance is a flat surface's at normal incidence, and the colour is that of its mirror reflection in daylight. They and ε are means over polarisations. The film is free-standing and has that mean ε, and the sunlight is AM1.5G. The sphere is far smaller than the wavelength, and a value for a range is a mean over photon energy. The dip is the lowest clear local minimum from 390 to 750 nm, and its place is only rough.", "The lowest plasmon is taken as the first energy at which ε₁ rises through zero with an ε₂ under 2, or under 5 if that zero is sharp. The strongest peak of energy loss can lie far higher. Over 8 eV ε₁ often grazes zero, so the plasmon can be many eV wide, and another zero could have counted. Its energy hasn't been tested against measurement."], "structure": {"cell": {"a": 7.717, "c": 4.158}, "sites": [["Sc", "3f", 0.388, 0, 0], ["Sc", "3g", 0.7659, 0, 0.5], ["W", "1a", 0, 0, 0], ["Bi", "2d", "1/3", "2/3", 0.5]], "relaxed_in": "r²SCAN", "starting_structure": "a calculated one from the Alexandria database"}, "values": {"unscreened_plasma_energy_of_free_electrons_eV": 1.11, "least_unscreened_plasma_energy_over_polarisations_eV": 0.89, "polarisation_of_plasmon_and_onset": "across c", "lowest_plasmon_eV": 14.27, "interband_onset_eV": null, "reflectance_percent": {"450 nm": 47, "550 nm": 43, "633 nm": 56, "650 nm": 57}, "permittivity_at_633_nm": {"ε1": -2.5, "ε2": 21}, "dip_in_reflectance": {"wavelength_nm": 520, "reflectance_percent": 42}, "interband_ε2": {"0.5 eV": 41, "0.75 eV": 30, "1 eV": 20, "1.25 eV": 23, "1.5 eV": 24, "2 eV": 18, "3 eV": 15, "5 eV": 8.4}, "plasmonic_quality_−ε1/ε2_at_633_nm": 0.12, "colour_CIELAB": {"L*": 73, "a*": 8, "b*": -1, "C*": 9}, "sunlight_absorbed_by_an_opaque_piece_percent": 49, "daylight_through_a_10_nm_film_percent": 31, "width_of_hyperbolic_range_eV": 0.0, "absorption_of_a_small_sphere_in_water_um2_per_um3": {"400 to 700 nm": 14, "700 to 1350 nm": 3.9}, "mean_interband_ε2_from_800_to_2500_nm": 26}, "ground_state": {"method": "r²SCAN", "program": "dft", "energy_above_hull_meV_per_atom": 16, "magnetic_order": "none"}, "notes_on_the_results": {"notes": ["The free electrons' plasma energy is 1.11 eV (1.2 across c and 0.9 along c). The plasmon is given for light polarised across c, where the crystal conducts best. That polarisation's ε₁ first rises through zero at 2.10 eV, but with an ε₂ of 17 that is too damped to count as a plasmon. The lowest zero that is sharp, or has little loss, is the plasmon at 14.27 eV.", "Up to 8 eV, the mean ε₂ of the transitions between bands has local peaks of 27 at 1.7 eV and 17 at 2.6 eV. For light polarised across c, the ε₂ of the transitions between bands is already over 1 at 0.3 eV, the lowest energy that is looked at, so no onset is given. A clear window, in which it stays under 1 just above the plasmon, is looked for only where the plasmon lies under 5 eV.", "At 633 nm, depending on the polarisation, it reflects 58% across c and 53% along c, a contrast of 5 points.", "Between 0.5 and 5 eV, a small sphere of it in water absorbs with its most prominent peak at 2.12 eV, where its cross-section for each volume is 15 μm² per μm³ and ε is 1.6 + 10i for the polarisation that absorbs most. By 5 eV that cross-section has risen further, to 59. The sphere's plasmon needs ε₁ near −3.5 and a small ε₂.", "From 3.29 eV to 3.98 eV, ε₁ is negative for one polarisation and positive for another. But to count as hyperbolic it has to be larger in size than ε₂ in both, and no such range is 0.05 eV wide. Within that stretch it comes nearest at 3.40 eV, where ε is 1.8 + 11i across c and −1.4 + 15i along c."]}, "run_times": {"this_property": ["r²SCAN single point with independent-particle optics (9 atoms, 396 k-points, 152 bands, k·p interpolation between the k-points): 2.6 min on 4 vCPUs (AMD EPYC)."]}}